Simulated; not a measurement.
{"formula": "Rb3Cu2PdF9", "space_group": "C2", "property": "Bader charges", "method": {"name": "r²SCAN+U (U = 3 eV on Cu), with Bader's analysis of the density", "program": "our DFT code", "known_error": "In our tests on over 100 crystals, our DFT code's and VASP's mean charges of an element differed by 0.01 e in the median, and by about 0.3 e at most, in perchlorates, where our DFT code's match a calculation with all the electrons."}, "notes": ["A Bader charge is not an oxidation state: in a salt it's usually smaller, and in an alloy it also counts how the atoms share the space.", "Our own script averages the atoms' charges, and gives any maximum of the density on a bond between two like atoms of a non-metal or metalloid to those atoms.", "The remaining notes are on the crystal's structure and ground state.", "r²SCAN+U can choose the wrong magnetic order, or give one to a crystal that really has none.", "Where Cu is beyond divalent, the gap and the moments can be false: r²SCAN with a U gave both to LaCuO₃, whose films are paramagnetic metals (Wang et al., arXiv:2504.07369, 2025).", "With a U, an order of the d orbitals can distort a crystal far more than it really does."], "caution": "The crystal's structure or ground state is in some doubt; see the notes after the results.", "values": {"mean_charges_e": {"Rb": 0.91, "Cu": 1.42, "Pd": 1.3, "F": -0.76}, "mean_basin_volumes_Å3": {"Rb": 22.4, "Cu": 8.9, "Pd": 14.1, "F": 13.3}}, "structure": {"cell": {"a": 10.118, "b": 5.964, "c": 7.246, "beta": 91.5}, "sites": [["Rb", "2a", 0, 0, 0], ["Rb", "4c", 0.1676, 0.512, 0.6674], ["Cu", "4c", 0.1638, 0.5048, 0.1619], ["Pd", "2b", 0, 0.022, 0.5], ["F", "2a", 0, 0.4924, 0], ["F", "4c", 0.0809, 0.7686, 0.3319], ["F", "4c", 0.0883, 0.2815, 0.3197], ["F", "4c", 0.1764, 0.0123, 0.6758], ["F", "4c", 0.2409, 0.722, 0.0077]], "relaxed_in": "r²SCAN+U (U = 3 eV on Cu)", "starting_structure": "a calculated one from the Alexandria database"}, "ground_state": {"method": "r²SCAN+U", "program": "our DFT code", "energy_above_hull_meV_per_atom": 15, "magnetic_order": "antiferromagnetic"}, "notes_on_the_results": {"notes": ["The remaining notes are on the crystal's structure and ground state.", "The crystal's relaxation began in space group P-3m1 with 15 atoms in the primitive cell, and didn't keep that symmetry.", "The crystal has moments on Pd, which has no U, and in our tests on such compounds the gap in r²SCAN+U was typically a third of HSE06's."]}, "run_times": {"this_property": ["Our DFT code, r²SCAN+U single point with Bader charges (30 atoms, 98 k-points, spin-polarised): 77 s on 16 vCPUs (Intel Xeon)."]}}